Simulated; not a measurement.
{"formula": "C10H12Nd2O14", "space_group": "P-1", "property": "band gap", "method": {"name": "HSE06, without phonons or spin–orbit coupling", "program": "our DFT code"}, "notes": ["Real 4f levels can lie within the gap, and absorb light below it.", "Coordinates of k are in the reciprocal axes of the conventional cell.", "The remaining notes are on the crystal's structure and ground state.", "Nd is calculated as trivalent, with its 4f electrons held in the core, so their moment and levels are left out. Its PAW file is pslibrary's, regenerated with an added f projector that was set by agreement with VASP."], "structure": {"cell": {"a": 6.852, "b": 7.363, "c": 7.971, "alpha": 102.09, "beta": 104.39, "gamma": 100.54}, "sites": [["Nd", "2i", 0.0382, 0.1006, 0.282], ["H", "2i", 0.2017, 0.4784, 0.0433], ["H", "2i", 0.3302, 0.6504, 0.9571], ["H", "2i", 0.3817, 0.1438, 0.1047], ["H", "2i", 0.4439, 0.6679, 0.3595], ["H", "2i", 0.4501, 0.4671, 0.782], ["H", "2i", 0.5278, 0.2181, 0.302], ["C", "2i", 0.1187, 0.5384, 0.5225], ["C", "2i", 0.152, 0.7535, 0.1219], ["C", "2i", 0.2918, 0.6271, 0.0769], ["C", "2i", 0.3427, 0.1735, 0.7431], ["C", "2i", 0.484, 0.6577, 0.2345], ["O", "2i", 0.0564, 0.8248, 1.0023], ["O", "2i", 0.1308, 0.789, 0.2759], ["O", "2i", 0.1981, 0.6996, 0.6362], ["O", "2i", 0.2062, 0.0999, 0.5904], ["O", "2i", 0.2135, 0.4356, 0.4457], ["O", "2i", 0.3231, 0.1079, 0.8737], ["O", "2i", 0.3816, 0.1627, 0.23]], "relaxed_in": "r²SCAN+rVV10", "starting_structure": "a measured one from the Crystallography Open Database"}, "values": {"band_gap_eV": 5.48, "gap_type": "direct", "valence_top_at": "zone-boundary point k = (0.5, 0, 0)", "conduction_bottom_at": "zone-boundary point k = (0.5, 0, 0)", "least_direct_gap_eV": 5.48}, "ground_state": {"method": "r²SCAN+rVV10", "program": "our DFT code", "energy_above_hull_meV_per_atom": 89, "band_gap_eV": 4.13, "magnetic_order_without_4f_moments": "none"}, "notes_on_the_results": {"notes": ["The valence bands are as high at the zone-boundary point k = (0.5, 0, −0.5), to within 0.01 eV."], "on_the_method": {"known_error": "In our tests on crystals other than halides to which it gave 4 to 6 eV, HSE06 missed 14 measured band gaps by 0.4 eV on average, nearly always too narrow, and 28 edges of absorption by as much, either way."}}, "run_times": {"this_property": ["Our DFT code, HSE06 single point with band energies (38 atoms, 18 k-points, bands at 7 k-points): 3.8 min on 16 vCPUs (AMD EPYC)."]}}